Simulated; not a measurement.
{"subject": "Diffusion of H as an interstitial along the coincidence interface of Si-terminated NiSi2(111) with O-terminated α-quartz SiO2(0001)", "series": ["Interstitials diffusing along the coincidence interface of Si-terminated NiSi2(111) with O-terminated α-quartz SiO2(0001), in which the moving element changes", "Diffusion of H as an interstitial along interfaces of NiSi2 (fluorite), in which the liner or cap changes"], "method": "Plane-wave PAW r²SCAN, at a cutoff of 540 eV, with no spin–orbit coupling, zero-point energy, tunnelling or entropy. The periodic cell has 179 sites and one defect, 10.1 Å from its images. Its size is fixed, as are the atoms at its second interface, 16.6 Å away through the NiSi2 and 10.9 Å on the other side. The perfect crystal's cell has 96 sites, and meshes that are about as dense. A learned potential proposed the defect's forms and the hops between them, some of several atoms at once, from 4.5 Å into the NiSi2, where heights are negative, to 1.0 Å beyond the interface. The guest wasn't tried on the sites of the SiO2 or inside that, where it may lie lower. An optimiser of ours then relaxed on r²SCAN's forces the forms that might be lowest, and the forms and saddles of the lowest routes, aiming at 0.03 eV/Å, on 4 k-points and with a Gaussian smearing of 0.25 eV. Those runs had no spin. Hops in which atoms pass from site to site in a ring round the cell, or that take an antisite about half its width from the rest of the defect, were left out. Each relaxed hop was traced from end to end, in steps that move no atom by more than about 0.7 Å, so a short one may have no points but its ends and its top. No frequencies were calculated. Each energy is a single point on 24 k-points, with a search for lower electronic states, extrapolated from a smearing of 0.15 eV. There the program solves a few k-points and interpolates to the rest, and the search's trials take a coarser mesh. The other methods are such single points on r²SCAN's deciding structures, on 24 k-points, scaled to their own volume of NiSi2: PBEsol (510 eV, lengths × 1.0007) and RPBE (510 eV, lengths × 1.0174). Lengths, charges and moments are r²SCAN's. A route is a chain of hops that carries H on without end, at least partly along the named direction, and its migration barrier is its highest point over that defect's lowest form. Each migration barrier counts from the lowest state in its own cell, so where the interface binds the mover it can have a higher one than the crystal and still carry more.", "known_errors": "In random cases without a gap, a second search, twice as hard and on another potential, changed the easiest direction's value by 0.03 eV on average (2% of the mean value), and by over 0.1 eV in 4 of 32, and the other direction's by 0.02 eV on average (1% of the mean value), and by over 0.1 eV in 3 of 32. In tests, mostly of metals' grain boundaries, a new search in a cell of about twice the area changed the easiest direction's value by 0.15 eV on average (8% of the mean value), and by over 0.1 eV in 7 of 12, and the other direction's by 0.13 eV on average (6% of the mean value), and by over 0.1 eV in 3 of 11. One ordered boundary or interface at 0 K isn't a real one, which is more disordered and has many routes. ", "lab_check": "This sort missed its lab check, of activation energies along wires' interfaces. Differences between liners or caps were off by 0.39 eV, or 128% of their measured size. Real liners and caps are often amorphous, and ours are crystals.", "clean_interface": {"method": "r²SCAN", "surface_cells_of_wire_and_partner": [7, 4], "angle_between_their_shortest_lattice_vectors_deg": 19.1, "wire_strain_percent": 0, "partner_principal_strains_percent": [2.4, 2.4], "wire_thickness_A": 16.6, "partner_thickness_A": 10.9, "wire_atoms_in_a_full_layer": 21, "wire_atoms_added_at_the_interface": 6, "wires_outer_layers": [{"atoms": 27, "spacing_from_the_partners_first_layer_A": 3.17}], "pairs_across_the_interface": {"Ni-O": {"shortest_A": 3.16}, "Ni-Si": {"shortest_A": 3.82}, "Si-O": {"shortest_A": 1.61, "within_2.12_A": {"pairs_per_nm2": 9.1, "mean_A": 1.64}}, "Si-Si": {"shortest_A": 3.04}}, "a_layer_of_the_wire": "It has 3 planes, over which its values are means. The outermost plane is 1.77 Å from the partner's first layer.", "work_of_separation_J_m2": 5.64, "parted_face": "The faces keep the interface's own arrangement or number of atoms, so they aren't both perfect.", "work_of_adhesion_against_a_perfect_face_J_m2": 4.92, "work_of_parting_one_layer_within_the_wire_J_m2": 2.64, "bonds_that_the_partners_bare_face_formed_A": {"O-O": [1.61, 1.61, 1.61, 1.62]}, "partner": "Every layer of it has distorted, by 0.22 to 0.83 Å.", "found_by": "learned potentials' searches over translations and the number of the wire's formula units, with the lowest forms relaxed in r²SCAN. The orientation and termination were chosen, and the interface was kept sharp.", "antisites": "The clean interface already has Ni on a site of the crystal's Si (4.9 Å from the plane). Sites here are named by their atoms in the clean cell. So a guest or vacancy in such an atom's place is really on the other sublattice, and its binding includes that antisite's removal, while the other element in its place restores the crystal's order."}, "doubts": ["Some of these results are doubtful; see the notes after them."], "in_the_perfect_crystal": [{"defect": "H as an interstitial", "searched": {"PET-MAD": {"starts": 23, "forms": 2, "paths": 21}, "r²SCAN": {"forms": 2, "paths": 2, "further_tops_looked_at": 3}}, "forms": [{"form": "A", "H": {"neighbours_A": {"Si": [1.77]}, "next_atom_beyond_those_A": 2.24, "Voronoi_volume_A3": 9.3, "Bader_charge_e": -0.55}, "over_the_lowest_form_eV": {"r²SCAN": 0.0}}, {"form": "B", "H": {"neighbours_A": {"Ni": [1.57], "Si": [1.64, 1.64]}, "next_atom_beyond_those_A": 2.31, "Voronoi_volume_A3": 9.8, "Bader_charge_e": -0.72}, "over_the_lowest_form_eV": {"r²SCAN": 0.21}}], "main_hops": [{"hop": 1, "between_forms": ["B", "B"], "atoms_that_move_A": [["H", 2.16]], "H_at_the_top": {"neighbours_A": {"Ni": [1.48], "Si": [1.97, 2.02, 2.04, 2.08]}, "next_atom_beyond_those_A": 2.89, "Voronoi_volume_A3": 9.1, "Bader_charge_e": -0.31}, "top_over_its_two_ends_eV": {"r²SCAN": [0.02, 0.02]}, "top_over_the_lowest_form_eV": {"r²SCAN": 0.23}}, {"hop": 2, "between_forms": ["B", "B"], "atoms_that_move_A": [["H", 0.73]], "H_at_the_top": {"neighbours_A": {"Si": [1.62, 1.62], "Ni": [1.86, 1.86]}, "next_atom_beyond_those_A": 3.01, "Voronoi_volume_A3": 9.7, "Bader_charge_e": -0.67}, "top_over_its_two_ends_eV": {"r²SCAN": [0.06, 0.06]}, "top_over_the_lowest_form_eV": {"r²SCAN": 0.28}}], "lowest_route_in_any_direction": {"hops_in_a_repeat": 3, "repeat_A": 3.8, "highest_hop": 2, "migration_barrier_eV": {"r²SCAN": 0.28, "PBEsol": 0.41, "RPBE": 0.18}}}], "at_the_interface": [{"defect": "H as an interstitial", "searched": {"PET-MAD": {"starts": 195, "forms": 91, "paths": 226}, "r²SCAN": {"forms": 13, "paths": 9, "further_tops_looked_at": 19}}, "forms": [{"form": "A", "H": {"height_A": 0.22, "neighbours_A": {"Si": [1.61], "Ni": [1.62]}, "next_atom_beyond_those_A": 2.5, "Voronoi_volume_A3": 12.1, "Bader_charge_e": -0.62}, "over_the_lowest_form_eV": {"r²SCAN": 0.0}}, {"form": "B", "H": {"height_A": -1.36, "neighbours_A": {"Si": [1.64], "Ni": [1.66]}, "next_atom_beyond_those_A": 2.57, "Voronoi_volume_A3": 15.9, "Bader_charge_e": -0.51}, "over_the_lowest_form_eV": {"r²SCAN": 0.44}}, {"form": "C", "H": {"height_A": -0.63, "neighbours_A": {"Si": [1.48]}, "next_atom_beyond_those_A": 2.26, "Voronoi_volume_A3": 16.2, "Bader_charge_e": -0.66}, "over_the_lowest_form_eV": {"r²SCAN": 0.47}}, {"form": "D", "H": {"height_A": -1.34, "neighbours_A": {"Ni": [1.61], "Si": [1.69]}, "next_atom_beyond_those_A": 2.77, "Voronoi_volume_A3": 16.8, "Bader_charge_e": -0.5}, "over_the_lowest_form_eV": {"r²SCAN": 0.5}}, {"form": "E", "H": {"height_A": -1.46, "neighbours_A": {"Si": [1.61], "Ni": [1.65]}, "next_atom_beyond_those_A": 2.48, "Voronoi_volume_A3": 12.9, "Bader_charge_e": -0.54}, "over_the_lowest_form_eV": {"r²SCAN": 0.72}}, {"form": "F", "H": {"height_A": -0.75, "neighbours_A": {"Si": [1.49]}, "next_atom_beyond_those_A": 2.26, "Voronoi_volume_A3": 16.3, "Bader_charge_e": -0.64}, "over_the_lowest_form_eV": {"r²SCAN": 0.74}}, {"form": "G", "H": {"height_A": -1.31, "neighbours_A": {"Ni": [1.65, 1.73], "Si": [1.82]}, "next_atom_beyond_those_A": 2.46, "Voronoi_volume_A3": 10.9, "Bader_charge_e": -0.32}, "over_the_lowest_form_eV": {"r²SCAN": 0.85}}], "main_hops": [{"hop": 1, "between_forms": ["G", "C"], "atoms_that_move_A": [["H", 1.91]], "H_at_the_top": {"height_A": -0.73, "neighbours_A": {"Si": [1.56], "Ni": [1.9]}, "next_atom_beyond_those_A": 2.39, "Voronoi_volume_A3": 13.1, "Bader_charge_e": -0.56}, "top_over_its_two_ends_eV": {"r²SCAN": [0.1, 0.49]}, "top_over_the_lowest_form_eV": {"r²SCAN": 0.96}}, {"hop": 2, "between_forms": ["F", "B"], "atoms_that_move_A": [["H", 2.41]], "H_at_the_top": {"height_A": -1.11, "neighbours_A": {"Si": [1.52]}, "next_atom_beyond_those_A": 2.26, "Voronoi_volume_A3": 15.6, "Bader_charge_e": -0.59}, "top_over_its_two_ends_eV": {"r²SCAN": [0.22, 0.52]}, "top_over_the_lowest_form_eV": {"r²SCAN": 0.96}}, {"hop": 3, "between_forms": ["E", "G"], "atoms_that_move_A": [["H", 1.33]], "H_at_the_top": {"height_A": -1.46, "neighbours_A": {"Ni": [1.54]}, "next_atom_beyond_those_A": 1.94, "Voronoi_volume_A3": 11.6, "Bader_charge_e": -0.22}, "top_over_its_two_ends_eV": {"r²SCAN": [0.26, 0.13]}, "top_over_the_lowest_form_eV": {"r²SCAN": 0.98}}, {"hop": 4, "between_forms": ["B", "D"], "atoms_that_move_A": [["H", 3.36]], "H_at_the_top": {"height_A": -2.38, "neighbours_A": {"Si": [1.64, 1.9], "Ni": [1.72, 2.01]}, "next_atom_beyond_those_A": 2.83, "Voronoi_volume_A3": 11.5, "Bader_charge_e": -0.53}, "top_over_its_two_ends_eV": {"r²SCAN": [0.77, 0.72]}, "top_over_the_lowest_form_eV": {"r²SCAN": 1.22}}], "lowest_route_along_[-101]": {"hops_in_a_repeat": 7, "repeat_A": {"[-101]": 1.9, "[1-21]": 9.89}, "highest_hop": 4, "migration_barrier_eV": {"r²SCAN": 1.22, "PBEsol": 1.03, "RPBE": 1.08}}, "lowest_route_along_[1-21]": {"hops_in_a_repeat": 7, "repeat_A": {"[-101]": 1.9, "[1-21]": 9.89}, "highest_hop": 4, "migration_barrier_eV": {"r²SCAN": 1.22, "PBEsol": 1.03, "RPBE": 1.08}}}], "result": {"in the perfect crystal": {"migration_barrier_eV": {"r²SCAN": 0.28, "PBEsol": 0.41, "RPBE": 0.18}}, "along [-101]": {"migration_barrier_eV": {"r²SCAN": 1.22, "PBEsol": 1.03, "RPBE": 1.08}}, "along [1-21]": {"migration_barrier_eV": {"r²SCAN": 1.22, "PBEsol": 1.03, "RPBE": 1.08}}, "segregation_energy_eV_negative_if_bound": {"r²SCAN": -2.06, "PBEsol": -1.64, "RPBE": -1.8}, "easiest_top_over_the_lowest_state_in_the_perfect_crystal_eV": {"r²SCAN": -0.85, "PBEsol": -0.62, "RPBE": -0.72}, "easiest_direction_less_the_perfect_crystal_eV": {"r²SCAN": 0.94, "PBEsol": 0.62, "RPBE": 0.9}, "agreement": "The methods agree on the sign. In r²SCAN, PBEsol and RPBE the migration barrier is higher along the interface. They span 0.32 eV, or 34% of the largest.", "with_the_segregation_energy_counted": {"about": "That difference plus the segregation energy is the change in the activation energy of the flux that this defect carries, while it's dilute and in equilibrium with the perfect crystal. A strongly bound one soon fills its sites, and then gains less. Another defect may carry more.", "easiest_direction_less_the_perfect_crystal_eV": {"r²SCAN": -1.12, "PBEsol": -1.02, "RPBE": -0.9}, "agreement": "The methods agree on the sign. In r²SCAN, PBEsol and RPBE that flux has a lower activation energy along the interface. They span 0.22 eV, or 20% of the largest."}, "log10_rates": {"about": "The common logarithm of (kT/h) exp(−E/kT), per second, with that migration barrier as E. The prefactor is assumed, and entropies and correlation are left out, so it may be off by a few powers of ten. It's for a defect that is already there.", "at_100_C": {"easiest direction": {"r²SCAN": -3.6, "PBEsol": -1.0, "RPBE": -1.7, "spread": 2.6}, "perfect crystal": {"r²SCAN": 9.1, "PBEsol": 7.4, "RPBE": 10.5, "spread": 3.1}}, "at_400_C": {"easiest direction": {"r²SCAN": 4.0, "PBEsol": 5.4, "RPBE": 5.1, "spread": 1.4}, "perfect crystal": {"r²SCAN": 11.1, "PBEsol": 10.1, "RPBE": 11.8, "spread": 1.7}}}}, "structures": {"of": "H as an interstitial, at the interface, relaxed in r²SCAN", "cell_A": [[9.52, 3.2978, 0.0], [-7.616, 6.5957, 0.0], [-0.1953, -0.3357, 27.5296]], "interface_at_z_A": 13.76, "symbols": "Si Si Si Si Si Si Si Ni Ni Ni Ni Ni Ni Ni Si Si Si Si Si Si Si Si Si Si Si O O O O O O O O Si Si Si Si Si Si Si Ni Ni Ni Ni Ni Ni Ni Si Si Si Si Si Si Si Si Si Si Si Si Si Si Ni Ni Ni Ni Ni Ni Ni Si Si Si Si Si Si Si Si Si Si Si Si Si Si Ni Ni Ni Ni Ni Ni Ni Si Si Si Si Si Si Si Si Si Si Si Si Si Si Ni Ni Ni Ni Ni Ni Ni Si Si Si Si Si Si Si O O O O O O O O Si Si Si Si O O O O O O O O Si Si Si Si O O O O O O O O Si Si Si Si O O O O O O O O Si Si Si Si O O O O O O O O Ni Si Si Si Si Ni H", "lowest_form_A": [[0.15, 2.38, 25.32], [-0.93, 5.78, 24.53], [3.78, 1.88, 24.68], [2.15, 5.79, 25.29], [0.15, 8.96, 25.32], [5.96, 5.67, 25.54], [-5.51, 5.62, 25.4], [-1.74, 1.22, 26.25], [-3.65, 4.5, 26.31], [2.08, 1.29, 26.14], [0.28, 4.61, 26.12], [-1.82, 7.69, 25.91], [4.02, 4.52, 26.15], [2.06, 7.89, 26.2], [-1.65, 3.48, 26.82], [-3.66, 6.7, 26.82], [2.12, 3.44, 26.84], [0.16, 6.78, 26.8], [5.87, 3.31, 26.74], [3.95, 6.72, 26.77], [0.19, 0.18, 26.76], [-4.75, 6.44, 22.61], [-1.24, 3.28, 22.79], [-0.02, 7.9, 22.6], [3.39, 4.51, 22.95], [3.27, 1.29, 23.21], [-1.68, 4.64, 23.58], [7.64, 2.52, 23.68], [2.84, 5.8, 23.77], [3.87, 3.5, 24.17], [0.03, 6.48, 23.38], [-0.31, 2.35, 23.74], [-5.04, 5.41, 23.82], [2.3, 1.59, 0.86], [0.42, 4.88, 0.85], [-1.55, 8.13, 0.72], [4.2, 4.82, 0.84], [2.29, 8.18, 0.9], [-1.51, 1.58, 0.93], [-3.37, 4.9, 0.96], [0.4, 0.49, 1.7], [-1.47, 3.78, 1.72], [-3.42, 7.09, 1.71], [2.31, 3.78, 1.73], [0.37, 7.09, 1.67], [6.1, 3.73, 1.64], [4.21, 7.04, 1.64], [0.41, 2.67, 2.45], [-1.5, 5.99, 2.43], [4.2, 2.67, 2.44], [2.28, 5.98, 2.4], [0.39, 9.27, 2.41], [6.12, 5.95, 2.39], [-5.32, 5.96, 2.4], [-3.41, 7.07, 4.0], [2.31, 3.77, 4.02], [0.4, 7.08, 3.98], [6.1, 3.77, 3.95], [4.2, 7.06, 3.96], [0.39, 0.48, 4.01], [-1.49, 3.78, 4.01], [-5.32, 5.95, 4.74], [0.4, 2.68, 4.8], [-1.5, 5.98, 4.77], [4.22, 2.66, 4.78], [2.3, 5.99, 4.74], [0.38, 9.28, 4.75], [6.11, 5.97, 4.72], [2.31, 1.54, 5.53], [0.42, 4.89, 5.54], [-1.5, 8.17, 5.55], [4.2, 4.88, 5.49], [2.29, 8.17, 5.52], [-1.53, 1.59, 5.53], [-3.41, 4.86, 5.52], [-1.46, 6.0, 7.1], [4.21, 2.62, 7.09], [2.39, 6.03, 7.15], [0.37, 9.29, 7.08], [6.02, 6.02, 7.14], [-5.31, 5.85, 7.17], [0.4, 2.67, 7.11], [-3.32, 4.92, 7.79], [2.3, 1.53, 7.82], [0.44, 4.89, 7.84], [-1.49, 8.17, 7.88], [4.2, 4.78, 7.74], [2.22, 8.22, 7.79], [-1.54, 1.59, 7.82], [-3.4, 7.05, 8.61], [2.32, 3.75, 8.57], [0.42, 7.09, 8.65], [6.08, 3.78, 8.6], [4.14, 2.58, 11.59], [0.37, 0.47, 8.58], [-1.49, 3.78, 8.55], [0.39, 4.92, 10.18], [-1.48, 8.2, 10.29], [4.18, 5.06, 10.04], [2.48, 8.11, 10.17], [-1.51, 1.51, 10.15], [-3.52, 4.76, 10.16], [2.36, 1.57, 10.16], [-1.5, 3.74, 10.78], [-3.37, 6.99, 10.86], [2.3, 3.83, 10.82], [0.47, 7.16, 10.92], [6.01, 3.83, 10.86], [4.26, 7.12, 11.44], [0.46, 0.46, 10.83], [-1.42, 5.97, 11.65], [3.69, 2.84, 13.81], [2.2, 5.96, 11.7], [7.99, 2.8, 11.74], [6.21, 5.95, 11.72], [4.08, 6.9, 13.64], [0.44, 2.66, 11.56], [4.66, 1.92, 14.74], [0.57, 5.04, 14.53], [-0.21, 0.18, 14.63], [5.24, 6.61, 14.76], [2.22, 2.92, 14.53], [-1.78, 6.1, 14.9], [6.77, 4.28, 14.83], [2.88, 7.66, 14.45], [1.35, 3.95, 15.45], [-2.6, 7.25, 15.68], [6.05, 5.5, 15.64], [2.13, 8.73, 15.42], [-3.94, 6.54, 16.19], [0.3, 3.05, 16.3], [0.77, 8.08, 16.03], [5.01, 4.75, 16.62], [2.37, 4.76, 16.42], [-1.71, 7.81, 16.9], [-2.34, 3.07, 16.41], [-6.43, 5.85, 16.64], [-5.0, 6.13, 17.33], [-0.99, 3.21, 17.29], [-0.19, 8.16, 17.33], [3.62, 4.63, 17.44], [2.46, 0.75, 18.36], [-0.86, 4.68, 17.93], [7.45, 3.02, 18.02], [3.59, 5.82, 18.51], [3.55, 3.18, 18.14], [0.31, 7.04, 18.38], [-1.05, 2.1, 18.45], [-4.53, 4.77, 18.08], [3.01, 2.04, 19.15], [-0.32, 5.72, 19.06], [7.89, 4.08, 19.17], [4.26, 7.13, 19.19], [4.26, 1.59, 20.08], [0.89, 5.08, 19.93], [-0.43, 0.18, 20.05], [-4.17, 3.37, 20.3], [1.75, 2.6, 19.98], [-1.61, 6.13, 19.92], [6.61, 4.4, 20.12], [3.08, 7.99, 19.85], [1.12, 3.78, 20.88], [-2.47, 7.09, 20.88], [5.88, 5.41, 21.16], [2.31, 8.97, 20.85], [-3.48, 6.09, 21.67], [-0.36, 3.47, 21.44], [1.28, 8.04, 21.67], [4.62, 4.75, 21.93], [2.13, 3.99, 22.1], [-1.42, 7.95, 21.78], [-2.61, 2.57, 22.31], [-6.12, 6.48, 21.74], [4.08, 4.89, 12.46], [-0.93, 5.21, 13.86], [8.04, 4.06, 13.78], [-5.29, 6.06, 11.71], [-1.35, 3.04, 13.07], [4.2, 7.06, 8.84], [4.18, 4.36, 13.99]], "top_of_the_easiest_route_A": [[0.15, 2.38, 25.32], [-0.93, 5.78, 24.53], [3.78, 1.88, 24.68], [2.15, 5.79, 25.29], [0.15, 8.96, 25.32], [5.96, 5.67, 25.54], [-5.51, 5.62, 25.4], [-1.74, 1.22, 26.25], [-3.65, 4.5, 26.31], [2.08, 1.29, 26.14], [0.28, 4.61, 26.12], [-1.82, 7.69, 25.91], [4.02, 4.52, 26.15], [2.06, 7.89, 26.2], [-1.65, 3.48, 26.82], [-3.66, 6.7, 26.82], [2.12, 3.44, 26.84], [0.16, 6.78, 26.8], [5.87, 3.31, 26.74], [3.95, 6.72, 26.77], [0.19, 0.18, 26.76], [-4.75, 6.44, 22.61], [-1.24, 3.28, 22.79], [-0.02, 7.9, 22.6], [3.39, 4.51, 22.95], [3.27, 1.29, 23.21], [-1.68, 4.64, 23.58], [7.64, 2.52, 23.68], [2.84, 5.8, 23.77], [3.87, 3.5, 24.17], [0.03, 6.48, 23.38], [-0.31, 2.35, 23.74], [-5.04, 5.41, 23.82], [2.3, 1.58, 0.86], [0.42, 4.88, 0.85], [-1.55, 8.13, 0.72], [4.2, 4.81, 0.84], [2.29, 8.18, 0.9], [-1.51, 1.57, 0.93], [-3.37, 4.89, 0.96], [0.4, 0.48, 1.7], [-1.47, 3.77, 1.72], [-3.42, 7.08, 1.71], [2.31, 3.76, 1.72], [0.37, 7.08, 1.67], [6.1, 3.72, 1.64], [4.22, 7.03, 1.63], [0.42, 2.66, 2.45], [-1.5, 5.98, 2.43], [4.2, 2.66, 2.43], [2.29, 5.97, 2.39], [0.39, 9.26, 2.4], [6.12, 5.94, 2.39], [-5.32, 5.95, 2.4], [-3.41, 7.05, 4.0], [2.31, 3.75, 4.01], [0.4, 7.07, 3.97], [6.1, 3.75, 3.96], [4.21, 7.04, 3.96], [0.39, 0.47, 4.01], [-1.49, 3.76, 4.01], [-5.32, 5.93, 4.73], [0.41, 2.66, 4.8], [-1.49, 5.96, 4.76], [4.21, 2.64, 4.78], [2.3, 5.97, 4.72], [0.38, 9.26, 4.74], [6.11, 5.95, 4.73], [2.3, 1.51, 5.54], [0.43, 4.88, 5.55], [-1.5, 8.15, 5.54], [4.2, 4.86, 5.48], [2.3, 8.15, 5.5], [-1.53, 1.57, 5.53], [-3.4, 4.85, 5.52], [-1.45, 5.98, 7.09], [4.2, 2.58, 7.1], [2.39, 6.0, 7.13], [0.37, 9.27, 7.07], [6.01, 6.0, 7.15], [-5.3, 5.82, 7.15], [0.4, 2.65, 7.12], [-3.3, 4.9, 7.79], [2.28, 1.48, 7.83], [0.45, 4.88, 7.84], [-1.49, 8.14, 7.87], [4.19, 4.73, 7.73], [2.22, 8.18, 7.76], [-1.54, 1.57, 7.82], [-3.4, 7.03, 8.61], [2.32, 3.71, 8.56], [0.43, 7.08, 8.66], [6.08, 3.76, 8.58], [4.11, 2.56, 11.6], [0.36, 0.42, 8.6], [-1.48, 3.76, 8.55], [0.39, 4.9, 10.18], [-1.5, 8.18, 10.26], [4.15, 5.03, 10.04], [2.6, 8.01, 10.05], [-1.52, 1.48, 10.15], [-3.52, 4.73, 10.16], [2.33, 1.52, 10.17], [-1.49, 3.7, 10.79], [-3.37, 6.97, 10.88], [2.28, 3.77, 10.8], [0.5, 7.17, 10.94], [5.97, 3.82, 10.83], [4.26, 7.07, 11.42], [0.42, 0.39, 10.86], [-1.41, 5.95, 11.63], [3.74, 3.07, 13.88], [2.22, 5.9, 11.71], [7.74, 2.92, 11.9], [6.2, 5.93, 11.75], [4.06, 6.68, 13.68], [0.43, 2.61, 11.57], [4.67, 2.04, 14.74], [0.55, 5.08, 14.55], [-0.13, 0.13, 14.62], [5.29, 6.61, 14.77], [2.26, 3.01, 14.61], [-1.78, 6.21, 14.83], [6.86, 4.29, 14.97], [2.89, 7.56, 14.44], [1.33, 4.0, 15.49], [-2.58, 7.35, 15.65], [6.06, 5.51, 15.71], [2.19, 8.67, 15.41], [-3.9, 6.61, 16.2], [0.26, 3.08, 16.29], [0.82, 8.09, 16.04], [4.96, 4.75, 16.61], [2.29, 4.83, 16.51], [-1.67, 7.88, 16.88], [-2.39, 3.1, 16.52], [-6.35, 5.79, 16.61], [-4.95, 6.16, 17.32], [-0.99, 3.25, 17.32], [-0.15, 8.2, 17.33], [3.59, 4.68, 17.47], [2.44, 0.8, 18.33], [-0.83, 4.72, 17.94], [7.5, 3.06, 18.02], [3.62, 5.89, 18.52], [3.54, 3.24, 18.18], [0.31, 7.08, 18.4], [-1.0, 2.14, 18.48], [-4.46, 4.84, 18.13], [3.0, 2.06, 19.16], [-0.3, 5.75, 19.07], [7.89, 4.12, 19.18], [4.28, 7.2, 19.21], [4.24, 1.59, 20.08], [0.9, 5.1, 19.95], [-0.48, 0.22, 20.12], [-4.2, 3.43, 20.36], [1.73, 2.6, 19.99], [-1.6, 6.15, 19.93], [6.58, 4.46, 20.08], [3.07, 8.06, 19.82], [1.11, 3.79, 20.88], [-2.47, 7.1, 20.88], [5.87, 5.44, 21.16], [2.3, 9.0, 20.86], [-3.48, 6.09, 21.67], [-0.37, 3.48, 21.44], [1.28, 8.03, 21.67], [4.62, 4.75, 21.93], [2.13, 3.99, 22.11], [-1.43, 7.96, 21.79], [-2.6, 2.56, 22.31], [-6.12, 6.48, 21.76], [4.07, 4.79, 12.47], [-0.94, 5.25, 13.86], [8.09, 4.11, 13.9], [-5.29, 5.99, 11.7], [-1.35, 3.05, 13.1], [4.25, 7.02, 8.78], [1.38, 8.59, 11.39]]}, "notes_on_the_results": {"doubts": ["For H as an interstitial, at the interface: in this narrow cell it can travel through its periodic image, by a closed row of displaced atoms or by leaving a part of itself behind, which is no lone defect's route. Such forms, and the hops whose proposed paths do so, were set aside. "]}, "run_times": ["search for forms and paths on the learned potential PET-MAD, 2 runs (180 atoms): 5,272 to 13,911 s each on 16 vCPUs (AMD EPYC, Intel Xeon).", "r²SCAN relaxations of forms, paths and saddles in the DFT code, 52 runs (97 to 180 atoms): 130 to 8,995 s each on 8 vCPUs (AMD EPYC, AMD EPYC 9755, Intel Xeon, Intel Xeon 6975P-C, Intel Xeon Platinum 8259CL).", "search for forms and paths on the learned potential PET-MAD, 18 runs (97 to 180 atoms): 2 to 525 s each on 8 vCPUs (AMD EPYC, Intel Xeon).", "r²SCAN relaxations of forms, paths and saddles in the DFT code (180 atoms): 3,293 s on 32 vCPUs (AMD EPYC 9755).", "r²SCAN single point, with a search for lower electronic states, in the DFT code, 13 runs (180 atoms): 45 to 71 s each on one H100.", "PBEsol stresses of the perfect crystal, for its lattice, in the DFT code (3 atoms): 6 s on 16 vCPUs (AMD EPYC).", "PBEsol single point, with a search for lower electronic states, in the DFT code, 4 runs (180 atoms): 23 to 36 s each on one H100.", "RPBE stresses of the perfect crystal, for its lattice, in the DFT code (3 atoms): 6 s on 16 vCPUs (AMD EPYC).", "RPBE single point, with a search for lower electronic states, in the DFT code, 4 runs (180 atoms): 25 to 28 s each on one H100.", "r²SCAN single point, with a search for lower electronic states, in the DFT code (179 atoms): 611 s on 16 vCPUs (AMD EPYC).", "PBEsol single point, with a search for lower electronic states, in the DFT code (179 atoms): 1,448 s on 16 vCPUs (Intel Xeon).", "RPBE single point, with a search for lower electronic states, in the DFT code (179 atoms): 402 s on 16 vCPUs (Intel Xeon).", "r²SCAN single point, with a search for lower electronic states, in the DFT code, 5 runs (96 to 97 atoms): 440 to 1,208 s each on 8 vCPUs (AMD EPYC, Intel Xeon).", "PBEsol single point, with a search for lower electronic states, in the DFT code, 4 runs (96 to 97 atoms): 218 to 633 s each on 8 vCPUs (AMD EPYC, Intel Xeon).", "RPBE single point, with a search for lower electronic states, in the DFT code, 4 runs (96 to 97 atoms): 231 to 519 s each on 8 vCPUs (AMD EPYC, Intel Xeon)."]}